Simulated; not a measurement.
{"step": "CH3C(O)CHO* → CH3C(CH)O* + O*", "face": "Cu(111)", "about": "Part of a network of reactions for the thermal atomic layer deposition of Cu on itself. The slab was cut from the crystal at rev-vdW-DF2's lattice (a = 3.608 Å), and is 6.2 Å thick, with its lowest 50% of atoms held. In rev-vdW-DF2's tests of this slab with Cl, CO and an adatom, a finer k-mesh than the energies' moved an energy of adsorption by up to 0.02 eV (1.4%), a wider cell (where the site was the same) by 0.03 eV (2.2%), and more held layers by 0.04 eV (3.0%), where the percentages are of those energies' mean size.", "method": "Plane-wave PAW DFT in our DFT code. rev-vdW-DF2 made the structures and vibrations, from starts that learned potentials proposed, and r²SCAN+rVV10, optB88-vdW and RPBE are single points on those structures. optB88-vdW is close kin to rev-vdW-DF2, so their agreement shows little, and RPBE has no dispersion, so it binds large fragments too weakly. A star marks what is adsorbed. Each fragment is alone in its cell on a clean face, where a film that grows is crowded and rough. Energies are electronic, with no zero-point energy unless they say so. The slab is Cu64, with its lowest 32 atoms held, in a cell of 0.90 nm² by 25 Å, with a dipole correction. Its k-mesh is 2×2 shifted for structures and 4×4 shifted for energies, which are extrapolated from a Gaussian smearing of 0.2 eV. Each energy had a search for lower electronic states. rev-vdW-DF2's also tested for a magnet, and the other methods have spin only where it found one. Wavenumbers are with the slab held still, so by the reduced mass the stretch of a bond to one of its atoms is too low, by up to about half where that atom is much the lighter. Reactants and products are each at their lowest found, and apart, from runs that aren't among those timed here. Free molecules and solids were relaxed in rev-vdW-DF2 too, in cells and meshes of their own, and each method has one cutoff for them and the slab. Atoms count as bonded within 1.22 times the sum of their covalent radii plus 0.1 Å, and hollows of different stacking aren't told apart.", "search": "The learned potential PET-MAD began 18 scans and 40 guesses with the bonds half made, and refined the lowest, which it also tried at 24 other places. Another learned potential climbed from 32 copies of the lowest tops. DFT tried 4 of the lowest paths, and a lower one may exist. Moves between sites and conformers are taken to be faster than the step. One calculator jumped between all these structures, which is the likely cause of any warning on its trajectory's energy.", "known_errors": ["Against 15 barriers of small molecules on Ru, Rh, Ir and NiAl, derived from measurements (three are those of functionals that match molecular beams, one of them RPBE), the mean absolute error was 0.41 eV (46% of the mean size) in rev-vdW-DF2, 0.50 (55%) in r²SCAN+rVV10, 0.35 (39%) in optB88-vdW and 0.16 (18%) in RPBE. On average rev-vdW-DF2 put the 7 from the gas 0.56 eV (77%) too low, the 5 splittings on the surface 0.29 eV (31%) too low and the 3 recombinations 0.28 eV (22%) too high. In rev-vdW-DF2, 29 differences between them of over 0.2 eV (0.87 on average) were 58% off, and 86% had the right sign. So rev-vdW-DF2 missed our pass mark (0.2 eV and 25%, with differences under 50% off and 85% right in sign). RPBE met it. Trends between faces are barely tested. No measured case had a halogen, a precursor or a large ligand, or was on Mo or a silicide.", "A random 162 steps were searched again on PET-MAD alone, about three times as hard and from another seed. In rev-vdW-DF2 its top was over 0.1 eV lower (about 14% of a typical barrier) in 24, and that much higher in 11. Only 10 of the lower ones were converged saddles that lead to the products, and those were at most 0.5 eV lower.", "As a test of the program alone, VASP made r²SCAN+rVV10 single points on the same structures for 1099 steps of smaller fragments without spin. Its barriers differed from our DFT code's by a mean 0.004 eV (0.6% of their mean size), and by at most 0.03."], "outcome": "The top is a saddle that was converged on DFT's forces, with a negative curvature along its mode. DFT relaxations from its two sides gave the structures before and after it. Those could stop at 0.05 eV/Å, so either may be a shelf and no true minimum.", "top_above_the_reactants_eV": {"rev-vdW-DF2": 1.45, "r²SCAN+rVV10": 1.52, "optB88-vdW": 1.44, "RPBE": 1.37, "range": "0.15 eV, 10% of their mean size (0.08 eV without RPBE)"}, "top_above_the_free_molecule_eV": {"rev-vdW-DF2": 0.32, "r²SCAN+rVV10": -0.15, "optB88-vdW": 0.27, "RPBE": 1.55, "range": "1.70 eV, 297% of their mean size (0.47 eV without RPBE)", "signs": "differ"}, "reaction_energy_eV": {"rev-vdW-DF2": 0.31, "r²SCAN+rVV10": 0.16, "optB88-vdW": 0.33, "RPBE": 0.25, "range": "0.17 eV, 65% of their mean size (0.17 eV without RPBE)", "signs": "agree"}, "rates": {"about": "By transition-state theory, at kT/h over the highest in free energy of the top and the two sides, with no tunnelling, diffusion or count of equivalent paths. Where two fragments meet, a constant is per site, and is to be multiplied by both coverages. The adsorbate's atoms vibrate harmonically on a rigid slab, with imaginary modes and those under 50 cm⁻¹ raised to that, which understates the entropy of what is loosely bound.", "°C": [200, 300, 400], "forward": {"rev-vdW-DF2_zero_point_change_to_the_top_eV": -0.06, "rev-vdW-DF2_prefactor_over_the_top_at_300_°C_per_s": "8.8e+12", "log10_rate_constant_per_s": {"rev-vdW-DF2": [-1.9, 0.7, 2.6], "r²SCAN+rVV10": [-2.7, 0.1, 2.0], "optB88-vdW": [-1.8, 0.8, 2.7], "RPBE": [-1.1, 1.4, 3.2], "range": [1.6, 1.3, 1.2], "range_without_RPBE": [0.9, 0.7, 0.7]}}, "backward": {"rev-vdW-DF2_zero_point_change_to_the_top_eV": -0.02, "rev-vdW-DF2_prefactor_over_the_top_at_300_°C_per_s": "5.2e+12", "log10_rate_constant_per_s": {"rev-vdW-DF2": [0.7, 2.9, 4.4], "r²SCAN+rVV10": [-1.7, 0.9, 2.7], "optB88-vdW": [1.1, 3.1, 4.6], "RPBE": [0.9, 3.0, 4.5], "range": [2.8, 2.2, 1.9], "range_without_RPBE": [2.8, 2.2, 1.9]}}, "from_the_gas": {"about": "Of an ideal gas that is trapped at every collision, and then either leaves or takes this step, on 15 sites a nm².", "collisions_per_site_and_s_at_10_Pa": [9500.0, 8600.0, 8000.0], "log10_chance_per_collision": {"rev-vdW-DF2": [-9.1, -8.5, -7.9], "r²SCAN+rVV10": [-4.2, -4.3, -4.4], "optB88-vdW": [-8.6, -8.0, -7.6], "RPBE": [-22.3, -19.3, -17.2], "range": [18.1, 15.0, 12.8], "range_without_RPBE": [4.9, 4.2, 3.5]}}}, "in_rev-vdW-DF2": {"apart": {"CH3C(O)CHO*": "O to 1 Cu; C to 1 Cu; O to 2 Cu", "CH3C(CH)O*": "C to 3 Cu; O to 1 Cu", "O*": "O to 3 Cu"}, "along_the_path": {"before": {"eV_against_the_top_on_the_structures_mesh": -1.51, "parting_C7–O9_Å": 1.35, "bonded": "O to 1 Cu; C to 1 Cu; O to 2 Cu"}, "top": {"eV_against_the_top_on_the_structures_mesh": 0.0, "parting_C7–O9_Å": 2.05, "bonded": "O to 1 Cu; C to 1 Cu; O to 3 Cu"}, "after": {"eV_against_the_top_on_the_structures_mesh": -0.99, "parting_C7–O9_Å": 3.26, "bonded": "O to 1 Cu; C to 3 Cu; O to 3 Cu"}}, "at_the_top": {"bonds_to_the_slab_Å": {"O6–Cu(s)": [1.98], "C7–Cu(s)": [1.93], "O9–Cu(s)": [1.94, 1.96, 1.97]}, "own_bonds_Å": {"C1–H2": 1.1, "C1–H3": 1.1, "C1–H4": 1.1, "C1–C5": 1.51, "C5–O6": 1.28, "C5–C7": 1.42, "C7–H8": 1.09}, "bader_charge_e": -1.2, "bader_charges_e": {"C1": 0.02, "H2": 0.04, "H3": 0.02, "H4": 0.03, "C5": 0.79, "O6": -1.11, "C7": -0.18, "H8": 0.06, "O9": -0.86}, "work_function_eV": {"clean": 5.02, "with_it": 4.48}, "d_band_centre_of_the_bonded_atoms_when_clean_eV": -2.44, "largest_move_of_a_slab_atom_Å": 0.11, "wavenumbers_cm-1": "367i 46 88 106 129 212 256 283 337 374 531 544 615 772 895 973 982 1075 1270 1335 1389 1424 1431 2942 3010 3046 3069", "structure_Å": "C1 0.00 0.00 4.00; H2 0.84 -0.37 4.61; H3 -0.91 -0.53 4.32; H4 -0.10 1.08 4.20; C5 0.32 -0.23 2.55; O6 1.15 0.57 2.00; C7 -0.31 -1.29 1.86; H8 -0.81 -2.06 2.45; O9 1.28 -2.43 1.25; Cu(s) 1.38 0.54 0.04; Cu(s) -0.06 -1.72 -0.01; Cu(s) 2.66 -1.71 0.08; Cu(s) 1.30 -4.01 0.09"}}, "notes": ["In RPBE the reactant lies above the free molecule at this structure, so that method's rates here mean little.", "No barrier was sought between the gas and its adsorbed state."], "run_times": ["a search for a fragment's poses with the learned potential PET-MAD (73 atoms): 458 s on 16 vCPUs (AMD EPYC).", "a search for a step's saddles with the learned potential PET-MAD (73 atoms): 1,302 s on 16 vCPUs (AMD EPYC).", "rev-vdW-DF2 search for a saddle and its ends in our DFT code, with the learned potential PET-MAD choosing the steps, 2 runs (73 atoms): 565 to 706 s each on 16 vCPUs (AMD EPYC, Intel Xeon).", "rev-vdW-DF2 relaxation of a slab in our DFT code (64 atoms): 33 s on 16 vCPUs (AMD EPYC).", "rev-vdW-DF2 single point on a slab in our DFT code, with a search for lower electronic states, 3 runs (64 to 73 atoms): 22 to 429 s each on 16 vCPUs (AMD EPYC, Intel Xeon).", "r²SCAN+rVV10 single point on a slab in our DFT code, with a search for lower electronic states, 2 runs (64 to 73 atoms): 210 to 683 s each on 16 vCPUs (AMD EPYC, Intel Xeon).", "optB88-vdW single point on a slab in our DFT code, with a search for lower electronic states, 2 runs (64 to 73 atoms): 63 to 73 s each on 16 vCPUs (AMD EPYC, Intel Xeon).", "RPBE single point on a slab in our DFT code, with a search for lower electronic states, 2 runs (64 to 73 atoms): 50 to 92 s each on 16 vCPUs (AMD EPYC, Intel Xeon).", "searches for saddles and their ends with a learned potential, and not DFT (73 atoms): 13 s on one shared H100.", "rev-vdW-DF2 force constants of an adsorbate by finite differences in our DFT code, 2 runs (73 atoms): 455 to 492 s each on 16 vCPUs (AMD EPYC)."]}